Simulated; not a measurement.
{"formula": "Rb2CeCu3F12", "space_group": "R-3m", "property": "Bader charges", "method": {"name": "r²SCAN+U (U = 3 eV on Cu), with Bader's analysis of the density", "program": "our DFT code", "known_error": "In our tests on over 100 crystals, our DFT code's and VASP's mean charges of an element differed by 0.01 e in the median, and by about 0.3 e at most, in perchlorates, where our DFT code's match a calculation with all the electrons."}, "notes": ["A Bader charge is not an oxidation state: in a salt it's usually smaller, and in an alloy it also counts how the atoms share the space.", "Our own script averages the atoms' charges, and gives any maximum of the density on a bond between two like atoms of a non-metal or metalloid to those atoms.", "The remaining notes are on the crystal's structure and ground state.", "In our tests on five chlorides and bromides, the gap in r²SCAN with a U was up to 1.5 eV too narrow. We have tested no fluoride, whose gap may be several eV too narrow.", "r²SCAN+U can choose the wrong magnetic order, or give one to a crystal that really has none."], "caution": "The crystal's structure or ground state is in some doubt; see the notes after the results.", "values": {"mean_charges_e": {"Rb": 0.94, "Ce": 2.63, "Cu": 1.45, "F": -0.74}, "mean_basin_volumes_Å3": {"Rb": 29.0, "Ce": 15.9, "Cu": 9.1, "F": 15.3}}, "structure": {"cell": {"a": 7.186, "c": 19.281}, "sites": [["Rb", "6c", 0, 0, 0.3934], ["Ce", "3a", 0, 0, 0], ["Cu", "9d", 0.5, 0, 0.5], ["F", "18h", 0.1297, 0.8703, 0.1563], ["F", "18h", 0.1594, 0.8406, 0.9516]], "relaxed_in": "r²SCAN+U (U = 3 eV on Cu)", "starting_structure": "a calculated one from the Alexandria database"}, "ground_state": {"method": "r²SCAN+U", "program": "our DFT code", "energy_above_hull_meV_per_atom": 51, "magnetic_order": "ferrimagnetic"}, "notes_on_the_results": {"notes": ["The remaining notes are on the crystal's structure and ground state.", "In its magnetic order, a distortion shifts atoms by up to 0.02 Å, which is averaged out in the structure that is given."]}, "run_times": {"this_property": ["Our DFT code, r²SCAN+U single point with Bader charges (18 atoms, 200 k-points, spin-polarised): 54 s on 16 vCPUs (Intel Xeon)."]}}